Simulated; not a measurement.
{"material": "amorphous SiO₂/largely crystalline HfO₂ with an oxide layer of 75% Zr and 25% Ti", "family": "dipole layers between amorphous silica and largely crystalline hafnia", "design": {"dopant": "Zr", "codopant": "Ti", "share": 25}, "added_cations_1e14_per_cm2": {"Ti": 1.81, "Zr": 5.44}, "method": "Learned potentials made this structure. NEP89 quenched the two films, and PET-MAD relaxed them, and then, with every mass set to 25 u, melted the middle of the stack at 5000 K, held it at 3200 K for 4.5 ps, cooled it to 1400 K in 9 ps and then to 100 K, and relaxed it. r²SCAN at 500 eV (PAW, Γ point, dipole correction) then relaxed it for up to 12 steps, towards 0.12 eV/Å. Atoms tagged 0 stayed where the potentials put them, and those tagged 2 moved as one body. The undoped stacks' and crystalline oxides' values were calculated beforehand in the DFT code, with the same PAW files. A threshold shift is the vacuum step of a blank, which is the same stack with a layer of HfO₂, less this stack's.", "check_against_measurements": "This method missed its check: for six elements, differences between mean shifts were 0.32 V off, where 0.25 was allowed and predicting no change gives 0.44. That supports a large change's direction, and not its size. The other quantities are unchecked. Measured with Ti alone, in other stacks: about +0.25 V for 1 nm of its oxide (Maeng et al., Applied Physics Letters 96, 082905, 2010). No measured shift was compared for Zr.", "limits": "There is no silicon channel, gate metal or fixed charge, and the layer was put at the interface by hand. The potentials have no explicit long-range electrostatics. PET-MAD's energies favour large dipoles more than r²SCAN's do, so it probably exaggerates differences between layers. The slab's free faces can set its gap. The melt's height is fixed by an assumed volume for each oxide, which the added thickness mostly repeats.", "note": "This is one small glass. Its step scatters from glass to glass by 0.6 to 1.2 V, depending on the layer, so only the mean of many is a prediction. A state's shares are as the DFT code divides it among the atoms, and another division would give other shares.", "zero_of_the_shifts": "The blank only adds HfO₂ to HfO₂, which should shift nothing, yet its vacuum step lies 0.26 ± 0.05 V from that of the stack with no layer, for an unknown cause. So the zero of these shifts is unsure by about that much, and those from the blank were mostly more negative than the measured ones. This layer's mean shift is negative from the blank and positive from the stack with no layer, so the calculation doesn't show which way it moves a threshold.", "threshold_shift_of_all_cells_V": {"mean": -0.047, "standard_error": 0.061, "cells": 127, "mean_from_the_stack_with_no_layer": 0.218}, "r2SCAN": {"vacuum_step_hafnia_less_silica_eV": -1.323, "slab_gap_eV": 3.653, "highest_filled_state_shares": {"Si": 0.0, "O": 0.95, "Hf": 0.04, "Zr": 0.0, "Ti": 0.0}, "lowest_empty_state_shares": {"Si": 0.01, "O": 0.19, "Hf": 0.0, "Zr": 0.02, "Ti": 0.77}, "threshold_shift_V": -0.081, "largest_force_left_eV_per_angstrom": 0.194, "dopants": {"Ti": {"effective_coordination_number": 4.14, "oxygen_bond_angstrom": 1.868, "share_of_its_oxygens_on_Si": 0.3, "share_of_its_oxygens_on_Hf": 0.4}, "Zr": {"effective_coordination_number": 5.24, "oxygen_bond_angstrom": 2.064, "share_of_its_oxygens_on_Si": 0.36, "share_of_its_oxygens_on_Hf": 0.54}}, "Si_O_Si_bridges": 41, "oxygens_on_one_Si": 14, "O_O_bonds": 0}, "structure_from_the_learned_potentials": {"cell_angstrom": [10.5, 10.5, 29.0], "elements": "Si O Si O O Si Si O Si O O O O Si O Si O O O O Si O Si O O Si Si Si O O O O Si O O Si O O O Si O O O Si O Si O O O O O O O Si Si O O O O O O O Si Si Si O Si O O Si O O O Hf O O O Hf Hf O Hf O O O O O O O O O O Hf O O O Hf O O O Hf O O O O O Hf O O O Hf O Hf O Hf Hf O Hf O O O O O Hf Hf O Hf Hf O O O Hf O Hf Hf O O Hf O O O Hf O Hf Hf O O O O Zr O O Zr O Ti O Zr O Zr Ti Zr O O Zr O O O O O", "tags": "000011000110111111111010000111101010110101001101010011001110000000001100122111212212122122211111112122112221221221221211122211112212211221222111111111111111111111111111", "positions_angstrom": [[4.75, 7.036, 8.614], [2.42, 5.132, 5.868], [0.911, 1.338, 6.133], [9.968, 1.146, 5.364], [0.392, 9.938, 11.962], [7.837, 6.379, 8.748], [4.015, 5.354, 6.245], [6.361, 6.863, 8.824], [9.177, 10.267, 5.797], [8.62, 7.65, 8.105], [5.802, 0.913, 13.147], [8.077, 5.046, 7.966], [1.749, 3.778, 12.459], [3.437, 0.774, 10.322], [4.273, 4.181, 12.498], [0.708, 5.46, 15.892], [2.88, 4.476, 10.245], [10.355, 8.492, 9.767], [4.257, 0.921, 8.957], [2.241, 8.434, 9.633], [1.519, 4.663, 9.376], [4.184, 5.686, 7.854], [3.306, 8.332, 10.882], [8.884, 2.545, 8.078], [4.571, 6.675, 5.457], [6.017, 2.934, 6.22], [1.333, 4.062, 6.461], [9.645, 9.644, 12.932], [2.934, 7.826, 12.379], [6.514, 8.319, 12.386], [3.993, 9.865, 11.03], [9.097, 10.41, 7.437], [0.235, 3.567, 11.876], [2.568, 8.235, 5.476], [3.592, 2.076, 11.287], [8.727, 3.839, 7.105], [1.832, 0.674, 10.163], [6.589, 1.096, 10.018], [7.56, 3.459, 6.016], [8.796, 8.302, 9.605], [10.188, 4.301, 6.468], [9.565, 4.196, 12.765], [1.618, 2.688, 5.627], [0.97, 7.788, 8.829], [1.09, 6.18, 8.994], [0.432, 0.698, 10.95], [4.386, 8.223, 7.553], [0.104, 1.959, 11.878], [6.209, 0.022, 7.472], [9.757, 0.717, 9.842], [0.701, 8.116, 7.295], [10.209, 9.089, 5.276], [0.299, 4.074, 10.299], [3.107, 3.594, 11.593], [6.171, 10.5, 5.842], [0.667, 1.459, 7.732], [8.406, 6.739, 10.318], [4.944, 6.227, 13.994], [4.347, 7.304, 10.154], [5.818, 1.536, 5.381], [7.659, 10.104, 5.267], [1.819, 3.884, 7.983], [4.148, 8.184, 5.931], [5.887, 1.155, 8.582], [1.2, 8.951, 5.99], [4.926, 4.071, 5.828], [9.696, 1.158, 8.323], [5.078, 9.391, 5.341], [6.473, 5.525, 11.864], [5.494, 5.038, 13.024], [1.77, 10.483, 6.002], [5.759, 2.565, 7.791], [10.344, 4.15, 15.55], [4.398, 2.542, 23.309], [0.398, 9.546, 21.721], [6.985, 4.383, 20.088], [2.16, 0.682, 16.119], [5.347, 9.879, 19.445], [7.064, 7.792, 22.206], [1.177, 7.696, 20.066], [4.4, 6.04, 23.308], [3.255, 0.792, 23.731], [9.839, 3.914, 18.983], [5.697, 7.79, 23.679], [1.638, 4.275, 20.018], [0.4, 6.044, 21.72], [5.648, 9.544, 21.722], [9.126, 6.368, 18.707], [0.445, 4.292, 23.676], [8.174, 2.542, 21.917], [8.176, 6.042, 21.916], [3.164, 4.379, 17.963], [4.266, 8.182, 19.517], [9.161, 9.018, 16.783], [6.401, 6.131, 18.104], [5.175, 6.317, 19.687], [9.166, 8.068, 12.896], [1.688, 0.703, 20.086], [8.504, 4.292, 23.728], [0.463, 5.868, 19.47], [5.645, 2.543, 21.722], [3.256, 7.793, 23.73], [10.205, 6.716, 15.707], [7.677, 4.737, 16.369], [0.395, 2.541, 21.718], [9.65, 2.541, 23.305], [3.254, 4.293, 23.733], [3.342, 6.273, 18.619], [5.696, 4.291, 23.678], [9.652, 9.541, 23.309], [6.781, 9.761, 18.067], [9.649, 6.041, 23.306], [0.448, 0.793, 23.678], [8.05, 4.543, 18.356], [1.813, 4.292, 22.205], [2.926, 9.543, 21.918], [0.658, 2.37, 19.44], [5.648, 6.042, 21.721], [9.028, 9.207, 19.298], [6.848, 0.788, 20.129], [4.053, 9.839, 17.664], [8.506, 0.794, 23.733], [4.4, 9.542, 23.307], [7.063, 0.792, 22.207], [6.747, 7.785, 20.029], [0.413, 9.641, 19.656], [0.608, 9.955, 16.3], [7.374, 2.524, 18.242], [2.923, 2.543, 21.92], [2.927, 6.041, 21.919], [5.848, 2.612, 19.647], [5.696, 0.794, 23.68], [1.812, 0.791, 22.204], [3.139, 8.081, 17.614], [4.533, 4.554, 16.58], [8.175, 9.542, 21.925], [1.815, 7.792, 22.204], [2.306, 2.533, 18.031], [8.506, 7.789, 23.732], [0.447, 7.793, 23.677], [7.062, 4.292, 22.204], [4.825, 1.669, 16.172], [7.814, 7.95, 18.189], [8.609, 4.136, 14.567], [6.262, 4.068, 14.128], [7.79, 9.297, 10.228], [10.366, 0.821, 17.717], [1.983, 5.712, 14.916], [6.075, 2.051, 14.657], [7.996, 2.268, 14.923], [9.598, 1.105, 20.0], [6.686, 10.321, 11.64], [7.868, 6.191, 14.039], [3.486, 1.098, 17.237], [4.501, 1.253, 19.093], [5.92, 5.881, 15.92], [1.251, 5.45, 17.466], [8.822, 7.884, 15.081], [7.594, 6.96, 12.254], [8.402, 0.628, 18.511], [1.33, 9.007, 17.947], [2.098, 8.489, 15.615], [3.082, 7.262, 14.391], [10.068, 9.694, 14.507], [4.534, 4.189, 19.422], [8.388, 0.086, 12.618], [7.165, 7.576, 16.203], [4.303, 7.3, 16.15]]}, "structure_after_r2SCAN": {"cell_angstrom": [10.5, 10.5, 29.0], "elements": "Si O Si O O Si Si O Si O O O O Si O Si O O O O Si O Si O O Si Si Si O O O O Si O O Si O O O Si O O O Si O Si O O O O O O O Si Si O O O O O O O Si Si Si O Si O O Si O O O Hf O O O Hf Hf O Hf O O O O O O O O O O Hf O O O Hf O O O Hf O O O O O Hf O O O Hf O Hf O Hf Hf O Hf O O O O O Hf Hf O Hf Hf O O O Hf O Hf Hf O O Hf O O O Hf O Hf Hf O O O O Zr O O Zr O Ti O Zr O Zr Ti Zr O O Zr O O O O O", "tags": "000011000110111111111010000111101010110101001101010011001110000000001100122111212212122122211111112122112221221221221211122211112212211221222111111111111111111111111111", "positions_angstrom": [[4.75, 7.036, 8.614], [2.42, 5.132, 5.868], [0.911, 1.338, 6.133], [9.968, 1.146, 5.364], [0.572, 9.94, 11.805], [7.841, 6.416, 8.672], [4.015, 5.354, 6.245], [6.361, 6.863, 8.824], [9.177, 10.267, 5.797], [8.562, 7.69, 7.954], [6.021, 1.003, 13.09], [8.077, 5.046, 7.966], [1.906, 3.856, 12.423], [3.456, 0.791, 10.274], [4.474, 4.162, 12.378], [1.068, 5.292, 15.669], [2.978, 4.515, 10.192], [10.328, 8.564, 9.658], [4.28, 0.885, 8.918], [2.226, 8.449, 9.63], [1.592, 4.682, 9.364], [4.184, 5.686, 7.854], [3.309, 8.361, 10.851], [8.884, 2.545, 8.078], [4.571, 6.675, 5.457], [6.017, 2.934, 6.22], [1.333, 4.062, 6.461], [9.794, 9.624, 12.718], [2.964, 7.814, 12.335], [6.586, 8.414, 12.267], [3.956, 9.89, 11.015], [9.097, 10.41, 7.437], [0.402, 3.58, 11.848], [2.568, 8.235, 5.476], [3.633, 2.086, 11.236], [8.727, 3.839, 7.105], [1.87, 0.749, 10.005], [6.603, 1.174, 10.005], [7.56, 3.459, 6.016], [8.777, 8.379, 9.431], [10.188, 4.301, 6.468], [9.736, 4.246, 12.7], [1.618, 2.688, 5.627], [0.97, 7.788, 8.829], [1.106, 6.188, 9.007], [0.528, 0.755, 10.872], [4.386, 8.223, 7.553], [0.307, 1.97, 11.889], [6.209, 0.022, 7.472], [9.771, 0.794, 9.861], [0.701, 8.116, 7.295], [10.209, 9.089, 5.276], [0.402, 4.047, 10.275], [3.243, 3.63, 11.532], [6.171, 10.5, 5.842], [0.667, 1.459, 7.732], [8.469, 6.822, 10.184], [5.168, 6.26, 13.779], [4.343, 7.324, 10.142], [5.818, 1.536, 5.381], [7.659, 10.104, 5.267], [1.819, 3.884, 7.983], [4.148, 8.184, 5.931], [5.887, 1.155, 8.582], [1.2, 8.951, 5.99], [4.926, 4.071, 5.828], [9.696, 1.158, 8.323], [5.078, 9.391, 5.341], [6.615, 5.586, 11.648], [5.711, 5.039, 12.845], [1.77, 10.483, 6.002], [5.759, 2.565, 7.791], [10.778, 3.885, 15.53], [4.782, 2.897, 23.027], [0.782, 9.901, 21.439], [7.279, 4.72, 19.835], [2.49, 0.801, 15.8], [5.787, 10.141, 19.141], [7.448, 8.147, 21.924], [1.552, 8.046, 19.744], [4.784, 6.396, 23.026], [3.639, 1.148, 23.449], [10.189, 4.215, 18.801], [6.081, 8.146, 23.397], [2.046, 4.674, 19.788], [0.784, 6.399, 21.438], [6.032, 9.9, 21.44], [9.441, 6.646, 18.618], [0.829, 4.647, 23.394], [8.558, 2.897, 21.635], [8.56, 6.398, 21.634], [3.567, 4.706, 17.563], [4.637, 8.474, 19.242], [9.981, 8.483, 16.579], [6.789, 6.476, 17.835], [5.548, 6.625, 19.388], [9.314, 8.064, 12.629], [2.088, 1.086, 19.832], [8.888, 4.648, 23.446], [0.822, 6.227, 19.202], [6.029, 2.898, 21.44], [3.64, 8.148, 23.448], [10.46, 6.227, 14.922], [8.108, 5.072, 16.182], [0.779, 2.896, 21.436], [10.034, 2.896, 23.023], [3.638, 4.648, 23.451], [3.697, 6.574, 18.251], [6.08, 4.646, 23.396], [10.036, 9.896, 23.027], [7.215, 10.073, 17.706], [10.033, 6.396, 23.024], [0.832, 1.148, 23.396], [8.411, 4.856, 18.175], [2.197, 4.648, 21.923], [3.31, 9.898, 21.636], [1.154, 2.841, 19.269], [6.032, 6.397, 21.439], [9.413, 9.596, 18.912], [7.23, 1.119, 19.842], [4.528, 10.103, 17.347], [8.89, 1.149, 23.451], [4.784, 9.898, 23.025], [7.447, 1.148, 21.925], [7.119, 8.161, 19.737], [0.774, 10.024, 19.396], [0.901, 10.056, 15.965], [7.647, 2.892, 17.97], [3.307, 2.898, 21.638], [3.311, 6.396, 21.637], [6.134, 2.906, 19.367], [6.08, 1.149, 23.398], [2.196, 1.147, 21.922], [3.501, 8.412, 17.331], [5.041, 4.848, 16.319], [8.559, 9.898, 21.643], [2.199, 8.147, 21.922], [2.626, 2.862, 17.74], [8.89, 8.145, 23.45], [0.831, 8.149, 23.395], [7.446, 4.647, 21.922], [5.012, 2.028, 16.035], [8.272, 8.237, 17.905], [9.026, 4.193, 14.576], [6.569, 4.118, 13.896], [7.769, 9.377, 10.046], [10.146, 0.83, 16.77], [2.501, 5.51, 14.921], [6.358, 2.203, 14.554], [8.26, 2.396, 14.938], [10.16, 1.456, 19.38], [6.807, 10.394, 11.584], [7.915, 6.341, 13.892], [3.711, 1.301, 17.003], [4.841, 1.488, 18.877], [6.334, 6.234, 15.63], [1.472, 5.659, 17.234], [9.248, 7.782, 14.839], [7.662, 7.049, 12.113], [8.692, 1.029, 18.093], [1.833, 9.613, 17.747], [2.292, 8.41, 15.496], [3.341, 7.219, 14.269], [10.26, 9.627, 14.276], [4.856, 4.493, 19.09], [8.572, 0.113, 12.459], [7.574, 7.938, 15.935], [4.684, 7.609, 15.844]]}, "run_times": ["melt and quench of 2 cells with the learned potential PET-MAD, 64 runs (168 atoms): 2,771 to 4,837 s each on 4 vCPUs (AMD EPYC, Intel Xeon).", "r²SCAN relaxation, 128 runs (168 atoms): 106 to 725 s each on 16 vCPUs (AMD EPYC, Intel Xeon).", "HSE06 single point, 4 runs (168 atoms): 511 to 561 s each on 16 vCPUs (AMD EPYC)."]}